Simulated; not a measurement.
{"formula": "Cu2InTe3", "space_group": "Cc", "property": "band gap", "method": {"name": "HSE06, without phonons or spin–orbit coupling, but for the values that name the coupling", "program": "dft", "known_error": "In our tests HSE06 closed several narrow gaps, of up to 0.3 eV, and an optical one of 0.75 eV. A zero can also be false where the real crystal has a lower symmetry."}, "notes": ["The calculation keeps the crystal's symmetry, so it could miss a gap that needs orbitals or charges to order, or atoms to pair."], "values": {"band_gap_eV": 0.0, "band_gap_with_spin_orbit_eV": 0.0}, "structure": {"cell": {"a": 7.455, "b": 12.856, "c": 7.387, "beta": 109.31}, "sites": [["Cu", "4a", 0, 0.0818, 0], ["Cu", "4a", 0.01, 0.2466, 0.5007], ["In", "4a", 0.0138, 0.41, 0.014], ["Te", "4a", 0.3637, 0.0957, 0.1101], ["Te", "4a", 0.3695, 0.2663, 0.6372], ["Te", "4a", 0.4096, 0.4168, 0.1373]], "relaxed_in": "r²SCAN+rVV10", "starting_structure": "a calculated one from the Alexandria database"}, "ground_state": {"method": "r²SCAN+rVV10", "program": "dft", "energy_above_hull_meV_per_atom": 2, "band_gap_eV": 0.0, "band_gap_with_spin_orbit_eV": 0.0, "magnetic_order": "none"}, "notes_on_the_results": {"notes": ["When HSE06 is made self-consistent with spin–orbit coupling, there is still no gap."]}, "run_times": {"this_property": ["HSE06 single point with band energies (12 atoms, 60 k-points, bands at 7 k-points): 8.9 min on 16 vCPUs (Intel Xeon 6975P-C).", "HSE06 single point (12 atoms, 60 k-points): 5.9 min on 16 vCPUs (Intel Xeon).", "r²SCAN+SOC single point with band energies (12 atoms, 100 k-points, with a search for the band edges over many further k-points): 43 s on 16 vCPUs (AMD EPYC).", "HSE06+SOC single point with band energies (12 atoms, 60 k-points, bands at 2 k-points): 20 min on 16 vCPUs (Intel Xeon).", "r²SCAN single point (12 atoms, 3×3×3 k-mesh): 21 s on 4 vCPUs (Intel Xeon).", "r²SCAN single point (12 atoms, 288 k-points): 37 s on 16 vCPUs (Intel Xeon).", "r²SCAN single point with band energies (12 atoms, 135 k-points, bands at 211 k-points): 45 s on 16 vCPUs (Intel Xeon).", "Together these used 9.7 vCPU-hours."]}}